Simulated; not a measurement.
{"formula": "TaN", "space_group": "Fm-3m", "property": "dilute substitutional solute", "of": {"solute": "In"}, "method": {"name": "r²SCAN supercell, relaxed in a fixed cell and corrected for its strain", "program": "dft", "known_error": "In pure non-magnetic metals, plain r²SCAN missed 22 measured heats of solution by 0.13 eV on average and up to 0.5, 32 changes of volume by 0.6 Å³ and up to 3.8, with transition metals' the worst, and 18 bindings with a vacancy by 0.07 eV and up to 0.2, and all three heats at saturation were 0.3 to 0.7 eV too high; no compound was checked."}, "notes": ["One atom of In took the place of one of Ta or N in a supercell of 54 atoms that repeats every 9.3 Å, and the atoms were relaxed in the fixed cell. Each of two unlike sites was calculated.", "No site between the atoms was calculated. Each relaxation kept its starting symmetry, so a lower form with less would have been missed. Zero-point motion and the entropy of vibrations are left out.", "The values leave out spin–orbit coupling."], "caution": "Some of these results are doubtful; see the notes after them.", "values": {"replaces": "Ta", "heat_of_solution_from_its_element_eV": 1.62, "chemical_potential_of_the_replaced_atom_for_that_heat_from_its_element_eV": -0.6, "heat_of_solution_at_saturation_eV": 1.62, "change_of_volume_Å3_per_solute_atom": 9.0, "strongest_binding_with_a_neighbouring_vacancy_that_is_not_rare_at_that_chemical_potential_eV": null}, "structure": {"cell": {"a": 4.396}, "sites": [["Ta", "4a", 0, 0, 0], ["N", "4b", 0.5, 0.5, 0.5]], "relaxed_in": "r²SCAN", "starting_structure": "a calculated one from the Materials Project"}, "ground_state": {"method": "r²SCAN", "program": "dft", "energy_above_hull_meV_per_atom": 397, "magnetic_order": "none"}, "notes_on_the_results": {"notes": ["With a vacancy of N at 2.20 Å, a check fails. The crystal itself has a lower form, into which the defect lets it relax. With the atom put back, the supercell of 54 atoms relaxes to 41 meV per atom under the crystal, or 2.20 eV in all. There N has moved furthest, by 0.30 Å, and to within 0.1 Å the space group is I4mm. So any figure below for the binding energy is only as calculated, and doesn't count as a value.", "Its heat of solution on Ta is 1.62 eV, counted from tetragonal In (space group I4/mmm). That is for the growth of the host that favours the solute most, with a chemical potential, counted from the element at 0 K, of −0.60 eV for Ta, in equilibrium with solid Ta₅N₆ from the Materials Project. It would be 7.82 eV on N, in the growth that favours each. None of the compounds of In that were calculated would form first in that growth, so the heat at saturation is the same. The higher that is, the less dissolves. The host lies 289 meV per atom above its competing phases, which set the chemical potentials. Its own atoms' are on average that much higher, and one element's may be several times that, which would shift the heats.", "Relaxing moves the nearest atoms: 6 N by 0.09 Å outwards on average. By the cell's stress and the host's bulk modulus, each atom of In would swell the crystal by 9.0 Å³, or 85% of a mean atom's volume. For the fixed cell's strain, 0.10 eV has been taken off its energy there. For so large a misfit, larger cells changed the heats by up to 0.2 eV in our tests. No moment was put on the solute.", "Its binding energy with a vacancy of N at 2.20 Å is −2.56 eV, so they repel. There the In, which is on Ta, moves 0.50 Å towards the empty site, which is 23% of the way. With other neighbours it is −2.02 eV for Ta at 3.11 Å. Each is counted from the solute and the vacancy in cells of their own, with every cell corrected for its strain. A lone vacancy takes −2.79 eV on N and −2.47 eV on Ta, in the growth for which the heat of solution is given. A kind that takes over 0.3 eV more than the cheapest is rare, and its binding doesn't count.", "With a vacancy of Ta at 3.11 Å, a check fails. The crystal itself has a lower form, into which the defect lets it relax. With the atom put back, the supercell of 54 atoms relaxes to 45 meV per atom under the crystal, or 2.43 eV in all. There Ta has moved furthest, by 0.28 Å, and to within 0.1 Å the space group is Imm2. That bears on no value, but does on any figure above for that site or pair.", "The remaining notes are on the crystal's structure and ground state.", "The crystal lies 397 meV per atom above another structure of this formula, a measured one (COD 2106407) in space group P-62m."]}, "run_times": {"this_property": ["Choice of a supercell: 3 s on 16 vCPUs (Intel Xeon).", "r²SCAN single point, 4 runs: from 3 s (2 atoms, 21×21×21 k-mesh) to 43 s (54 atoms, 7×7×7 k-mesh) on 4 vCPUs, summing to 55 s.", "r²SCAN single point, 16 runs: from 12 s (53 atoms, 3×3×3 k-mesh, spin-polarised) to 2.8 min (53 atoms, 7×7×7 k-mesh) on 16 vCPUs (AMD EPYC), summing to 12 min.", "r²SCAN relaxation in a fixed cell, 12 runs (3×3×3 k-mesh): from 11 s (54 atoms, 5 steps) to 59 s (53 atoms, 14 steps) on 16 vCPUs, summing to 5.4 min.", "Together these used 4.7 vCPU-hours.", "Its runs, timed or not, include those on the perfect crystal, but not any shared ones behind its elements' energies and its competing phases."]}}